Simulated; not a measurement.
{"series": "Li on As's site in different crystals", "what_changes": "the host, in order of its band gap", "about": "These values are gathered from the members' own records, and the series may have further members that aren't given here. A pair of members is compared in the methods that have both. The methods disagree on it if two put it in opposite orders, each by more than any stated margin, and it's otherwise too close to tell if one is within that margin. Signs are counted likewise. A percentage is null where the mean size is within the margin. Agreement between methods doesn't show that they're right.", "quantities": [{"quantity": "the acceptor level, at which it turns negative, in eV above the valence-band top", "methods_and_checks": ["Each member is one guest atom in a supercell at one k-point, corrected for the cell's size, and usually by a larger cell in r²SCAN, which in narrow gaps has four. With VASP its structures were searched for in PBEsol and relaxed in r²SCAN, with rVV10 where that is named. The hybrids HSE06 and DD-RSH-CAM, in our DFT code, start mainly from those and from each other's, and r²SCAN's levels are set against HSE06's band edges, so the three aren't independent. Spin–orbit coupling is left out. Where an element has several sites, members may be on different ones. A value that isn't settled is left out, and the members' own records have further doubts. On 104 measured levels r²SCAN was 14% of the gap off on average, which passed our mark. It missed on 3d metals on a site and in Ge. On 105 measured levels HSE06 was 13% of the gap off on average, which passed our mark. It missed on 3d metals on a site, on interstitials and in Ge. On 98 measured levels DD-RSH-CAM was 16% of the gap off on average, which passed our mark. It missed on 3d metals on a site, on interstitials, in Ge, on single acceptors, on interstitial hydrogen and on 3d metals. The tests of the method as it's run here weren't blind: the calculation, and our rules for which values count, were refined after results on those cases had been seen, though nothing was fitted to them. In earlier blind tests against measurement, all three passed our mark on hydrogen and missed it on single donors, and r²SCAN passed it on 3d metals and missed it on single acceptors. A level in the gap is never negative, so the tally of signs says nothing here."], "members": [{"member": "As2Te3 (C2/m)", "note": "It is (0/−2) in each method.", "r²SCAN+rVV10": 0.14, "HSE06": 0.14, "DD-RSH-CAM": 0.07}, {"member": "As2Se3 (C2/m)", "note": "It is (0/−2) in each method.", "r²SCAN+rVV10": 0.02, "HSE06": 0.22, "DD-RSH-CAM": 0.11}, {"member": "As2Se3 (P2_1/c)", "note": "It is (0/−2) in each method.", "r²SCAN+rVV10": 1.08, "HSE06": 1.23, "DD-RSH-CAM": 1.29}], "agreement": {"margin": 0.05, "all methods": {"on_each_member's_sign": {"agree": 2, "disagree": 0, "too_close_to_tell": 1}, "on_each_pair's_order": {"agree": 2, "disagree": 1}}, "HSE06 against r²SCAN+rVV10": {"on_each_member's_sign": {"agree": 2, "disagree": 0, "too_close_to_tell": 1}, "on_each_pair's_order": {"agree": 2, "disagree": 1}, "mean_difference": 0.117, "mean_absolute_difference_as_percent_of_the_mean_size": 28.2, "mean_absolute_difference_in_changes_between_members_as_percent_of_their_mean_size": 18.9}, "DD-RSH-CAM against r²SCAN+rVV10": {"on_each_member's_sign": {"agree": 2, "disagree": 0, "too_close_to_tell": 1}, "on_each_pair's_order": {"agree": 2, "disagree": 0, "too_close_to_tell": 1}, "mean_difference": 0.0767, "mean_absolute_difference_as_percent_of_the_mean_size": 29.8, "mean_absolute_difference_in_changes_between_members_as_percent_of_their_mean_size": 26.4}}}, {"quantity": "formation energy from the elements at 0 K, with the Fermi level in mid-gap, in eV", "methods_and_checks": ["The guest comes from its element at 0 K, and any atom that it replaces returns to its own, so no compound limits their chemical potentials. The Fermi level is in the middle of HSE06's gap, and each method has its own lowest charge there. The elements have r²SCAN's structures and magnetic orders in each method, but for weak moments and moves worth under 0.05 eV, and any change that r²SCAN found in a larger supercell is added in each. Unless it's noted otherwise, the r²SCAN and rev-vdW-DF2 values are VASP's, shifted by our DFT code's difference from it on single points in r²SCAN. The HSE06 value comes from the same code and supercells as its levels, with no dispersion forces. The rev-vdW-DF2 value comes from single points in VASP on r²SCAN's structures and spins, at each charge within 0.5 eV of the lowest in r²SCAN. HSE06's and rev-vdW-DF2's formation energies haven't been checked against measurements."], "members": [{"member": "As2Te3 (C2/m)", "r²SCAN+rVV10": -1.21, "HSE06": -1.28, "rev-vdW-DF2": -0.93}, {"member": "As2Se3 (C2/m)", "r²SCAN+rVV10": -1.78, "HSE06": -1.71, "rev-vdW-DF2": -1.27}, {"member": "As2Se3 (P2_1/c)", "r²SCAN+rVV10": -0.72, "HSE06": -0.86, "rev-vdW-DF2": -0.62}], "agreement": {"margin": 0.1, "all methods": {"on_each_member's_sign": {"agree": 3, "disagree": 0}, "on_each_pair's_order": {"agree": 3, "disagree": 0}}, "HSE06 against r²SCAN+rVV10": {"on_each_member's_sign": {"agree": 3, "disagree": 0}, "on_each_pair's_order": {"agree": 3, "disagree": 0}, "mean_difference": -0.0467, "mean_absolute_difference_as_percent_of_the_mean_size": 7.5, "mean_absolute_difference_in_changes_between_members_as_percent_of_their_mean_size": 19.8}, "rev-vdW-DF2 against r²SCAN+rVV10": {"on_each_member's_sign": {"agree": 3, "disagree": 0}, "on_each_pair's_order": {"agree": 3, "disagree": 0}, "mean_difference": 0.297, "mean_absolute_difference_as_percent_of_the_mean_size": 24.0, "mean_absolute_difference_in_changes_between_members_as_percent_of_their_mean_size": 38.7}}}]}